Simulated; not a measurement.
{"formula": "Ba3Sb2P", "space_group": "P-62m", "property": "piezoelectric response", "method": {"name": "r²SCAN+rVV10, from the Berry phases and stresses of strained cells, the Born charges and the vibrations at Γ, at 0 K, with the response to a field in r²SCAN", "program": "dft", "known_error": "In our tests of r²SCAN on three crystals like wurtzite, d₃₃ was 2 to 20% from the measured one, and a soft crystal's coefficients, or those whose electrons' and atoms' parts largely cancel, can be much further off."}, "notes": ["The coefficients are the independent ones of one domain, in Voigt's notation, with x along a and y in the plane of a and b. e is for a held strain, and d for a free crystal. Both change sign in the inverted crystal.", "The values leave out spin–orbit coupling.", "The remaining notes are on the crystal's structure and ground state.", "Without spin–orbit coupling, a narrow gap in r²SCAN+rVV10 of a compound of Sb, Te, Hg or Tl can be too wide as well as too narrow.", "With spin–orbit coupling a gap in r²SCAN+rVV10 is usually too narrow, so it needn't be nearer the real one than the gap without."], "caution": "Some of these results are doubtful; see the notes after them.", "values": {"largest_longitudinal_e_C_per_m2": 0.02, "largest_longitudinal_d_pC_per_N": 1.0, "largest_shear_d_pC_per_N": 1.9, "size_of_hydrostatic_d_pC_per_N": 0.0, "largest_longitudinal_g_mV_m_per_N": 10.5, "largest_thickness_coupling_k2_percent": 0.0, "largest_shear_thickness_coupling_k2_percent": 0.1, "largest_clamped_film_e31f_C_per_m2": 0.04, "largest_harvesting_figure_GPa": 0.02, "e_C_per_m2": {"e11": 0.02}, "d_pC_per_N": {"d11": 1.0}, "elastic_constants_GPa": {"C11": 52.9, "C12": 27.2, "C13": 23.2, "C33": 53.8, "C44": 21.9}}, "structure": {"cell": {"a": 8.974, "c": 6.753}, "sites": [["Ba", "3f", 0.2897, 0, 0], ["Ba", "3g", 0.6623, 0, 0.5], ["Sb", "4h", "1/3", "2/3", 0.2134], ["P", "2e", 0, 0, 0.3303]], "relaxed_in": "r²SCAN+rVV10", "starting_structure": "a calculated one from the Open Quantum Materials Database"}, "ground_state": {"method": "r²SCAN+rVV10", "program": "dft", "energy_above_hull_meV_per_atom": 28, "magnetic_order": "none"}, "notes_on_the_results": {"notes": ["The longitudinal e is largest in size along a, at +0.02 C/m². Of that, −0.01 comes from the electrons with the atoms held, and +0.03 from the atoms' shifts.", "A plate's most nearly longitudinal thickness vibration has a coupling k² of under 0.1%, however the plate is cut. A shear thickness vibration's k² is up to 0.1%, with the normal along the lattice's [1 −1 0]. Its motion is along (x, y, z) = (0.50, 0.87, 0.00), with an e of 0.02 C/m² in size and a stiffness at zero field of 12.8 GPa. The static permittivity along that normal is 10.5.", "In a film that its substrate holds in the plane, the transverse coefficient e₃₁,f, which is the charge on its faces for a stretch in the plane, is up to 0.04 C/m² in size, with the film's normal along a. The harvesting figure e₃₁,f²/ε is under 0.1 GPa.", "In size, the largest longitudinal d is 1.0 pC/N, along a. The largest voltage coefficient g of a plate with electrodes on its faces, which is d over the free crystal's permittivity, both along its normal, is 10.5 mV m/N, along a. The largest shear coefficient of any cut is 1.9 pC/N in size, with the field along the lattice's [1 −1 0], and the shear in a plane that contains the field. The crystal isn't polar, so an equal pressure on all sides gives no polarisation.", "No total e here reaches 0.1 C/m², and two programs' values can differ by 0.02 C/m², so e and the figures that follow from it are rough."]}, "run_times": {"this_property": ["r²SCAN+rVV10 finite-difference Γ-point phonons with their ground state (12 atoms, 80 k-points): 75 s on 16 vCPUs (AMD EPYC).", "r²SCAN DFPT permittivity and Born charges with their ground state (12 atoms, 80 k-points, 441-point k-mesh for the density and further k-points of its own for the field's response): 3.0 min on 16 vCPUs (AMD EPYC).", "r²SCAN+rVV10 single point with Berry-phase polarisation, 3 runs (12 atoms, 175 k-points): 27 to 31 s each on 4 vCPUs (AMD EPYC), summing to 86 s.", "r²SCAN+rVV10 single point with Berry-phase polarisation, 2 runs (12 atoms, 175 k-points): 17 to 23 s each on 16 vCPUs (AMD EPYC).", "Together these used 84 vCPU-minutes."]}}